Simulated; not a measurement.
{"series": "the Ga vacancy in a stack of SiO₂ on the polar faces of GaN, by its depth at interface 2, the N face, (000-1), of GaN under SiO₂", "what_changes": "its depth, and with it the local bonds and strain, and the potential of any built-in field, which in a glass is an accident of this small cell", "about": "These values are gathered from the members' own records, and the series may have further members that aren't given here. A pair of members is compared in the methods that have both. The methods disagree on it if two put it in opposite orders, each by more than any stated margin, and it's otherwise too close to tell if one is within that margin. Signs are counted likewise. A percentage is null where the mean size is within the margin. Agreement between methods doesn't show that they're right.", "quantities": [{"quantity": "the level +4/+3, in eV over the valence edge of GaN"}, {"quantity": "the level +3/+2, in eV over the valence edge of GaN"}, {"quantity": "the level +2/+1, in eV over the valence edge of GaN"}, {"quantity": "the level +1/0, in eV over the valence edge of GaN"}, {"quantity": "the level 0/−1, in eV over the valence edge of GaN"}, {"quantity": "the level −1/−2, in eV over the valence edge of GaN"}, {"quantity": "the level −2/−3, in eV over the valence edge of GaN"}, {"quantity": "the formation energy of charge +4, in eV, with atoms exchanged with their elements and the Fermi level at the valence edge of GaN"}, {"quantity": "the formation energy of charge +3, in eV, with atoms exchanged with their elements and the Fermi level at the valence edge of GaN"}, {"quantity": "the formation energy of charge +2, in eV, with atoms exchanged with their elements and the Fermi level at the valence edge of GaN"}, {"quantity": "the formation energy of charge +1, in eV, with atoms exchanged with their elements and the Fermi level at the valence edge of GaN"}, {"quantity": "the formation energy of charge 0, in eV, with atoms exchanged with their elements", "methods_and_checks": ["Plane-wave PAW DFT, with waves that fade out about a cutoff of 510 eV and end at 561, the one k-point (¼, ¼, ¼) and 0.01 eV of Gaussian smearing. The meta-GGA r²SCAN and the screened hybrid HSE06 each relaxed all the atoms, at a fixed lattice. Each cell is a periodic stack of 200 to 350 atoms or so, and a charge's images are corrected for in a model of layered dielectrics. Each charge has the lowest form that a search found near that site with the charge kept at the defect. Where a level lies outside the stack's gap, one of its charges is only metastable, and may lie several eV over a form that gives its carrier to the bands. A layer's band edges are calculated apart, in the same functional on a k-mesh, and lined up by the potential at its inner atoms. They are the bulk material's, and lack a thin layer's confinement, though a monolayer's are those of the lone sheet. A crystal's have r²SCAN's shift from spin–orbit coupling, which nothing else has, and a glass's lie in the tails of its bands. Against 10 measured levels of dangling bonds at Si and SiC under SiO₂, HSE06 was 0.58 eV off on average (28% of the gap). That failed our check, as it did no better between like cases than predicting no change. On Si its +1/0 levels were on average 0.31 eV too low (28%), and its 0/−1 levels 0.13 eV too high (12%). On SiC those of a C adatom over a second-layer C, which may not be the measured centre, were 2.01 eV too high (62%). On the hollow site, which was tried afterwards, its +1/0 level was 0.43 eV too low (13%), and its 0/−1 level 0.92 eV too high (28%). Against 46 measured levels of main-group defects in bulk crystals, placed in the middle of such stacks' channels, HSE06 gave a value for 43, and was 0.13 eV off on average (7% of the gap). That missed our marks, but beat predicting no change between like cases. Against 24 measured levels of transition metals placed likewise, HSE06 was 0.18 eV off on average (13% of the gap). That passed our check. Against 9 measured levels in insulators, which are less surely assigned, HSE06 gave a value for 7, and was 0.54 eV off on average (8% of the insulator's calculated gap), mostly too low. That missed our marks, but beat predicting no change between like cases. Against 36 measured valence offsets at insulators, HSE06 was 0.73 eV off on average (36% of their size), mostly too low. That missed our marks, but beat predicting no change between like cases. HSE06's isotropic hyperfine couplings were a median of 22% from 9 measured ones. That missed our marks, but beat predicting no change between like cases."], "members": [{"member": "1.2 Å into the GaN from interface 2, the N face, (000-1), of GaN under SiO₂ (at Ga24, which was bonded to four N)", "note": "In HSE06's charge −1, −2 and −3 a neighbouring Si has moved into the vacant site and left its own, which makes another defect. So a level between such a charge and another joins two different defects. In HSE06 these atoms have left their sites in the clean stack, by up to 3.1 Å: in charge +4, N6, Ga157, O170 and O246; in charge +3, +2 and 0, N6, O170 and O246; in charge +1, N6, Ga157 and O170. The energies and levels of such a charge include that rearrangement. In charge +3 the atoms ended in different forms in HSE06 and r²SCAN, so part of their difference is one of structure. A cell of twice the area moves HSE06's energy of charge +4 by -0.16 eV, +3 by -0.55 eV, +2 by -0.66 eV, +1 by -0.65 eV, 0 by -0.64 eV and −3 by +0.43 eV, so the values aren't converged to better than that. In HSE06 the far atoms' potential fits the model of charge −3 poorly, so its correction is less sure.", "HSE06": 5.39, "HISS": 5.76, "r²SCAN": 5.54}, {"member": "3.9 Å into the GaN from interface 2, the N face, (000-1), of GaN under SiO₂ (at Ga56, which was bonded to four N)", "note": "In HSE06's charge +4, +3, +2 and +1 a neighbouring N has moved into the vacant site and left its own, which makes another defect. So a level between such a charge and another joins two different defects. In charge +1 the atoms ended in different forms in HSE06 and r²SCAN, so part of their difference is one of structure.", "HSE06": 7.76, "HISS": 7.92, "r²SCAN": 7.37}, {"member": "6.0 Å into the GaN from interface 1, the Ga face, (0001), of GaN under SiO₂ (at Ga81, which was bonded to four N)", "note": "In HSE06's charge +4, +3, +2 and +1 a neighbouring N has moved into the vacant site and left its own, which makes another defect. So a level between such a charge and another joins two different defects. In charge +2 and +1 the atoms ended in different forms in HSE06 and r²SCAN, so part of their difference is one of structure. A cell of twice the area moves HSE06's energy of charge +4 by -0.18 eV, so the values aren't converged to better than that.", "HSE06": 7.81, "HISS": 8.13, "r²SCAN": 7.38}], "agreement": {"margin": 0.05, "all methods": {"on_each_member's_sign": {"agree": 3, "disagree": 0}, "on_each_pair's_order": {"agree": 2, "disagree": 0, "too_close_to_tell": 1}}, "HISS against HSE06": {"on_each_member's_sign": {"agree": 3, "disagree": 0}, "on_each_pair's_order": {"agree": 2, "disagree": 0, "too_close_to_tell": 1}, "mean_difference": 0.283, "mean_absolute_difference_as_percent_of_the_mean_size": 4.1, "mean_absolute_difference_in_changes_between_members_as_percent_of_their_mean_size": 8.7}, "r²SCAN against HSE06": {"on_each_member's_sign": {"agree": 3, "disagree": 0}, "on_each_pair's_order": {"agree": 2, "disagree": 0, "too_close_to_tell": 1}, "mean_difference": -0.223, "mean_absolute_difference_as_percent_of_the_mean_size": 4.6, "mean_absolute_difference_in_changes_between_members_as_percent_of_their_mean_size": 24.0}}}, {"quantity": "the formation energy of charge −1, in eV, with atoms exchanged with their elements and the Fermi level at the valence edge of GaN"}, {"quantity": "the formation energy of charge −2, in eV, with atoms exchanged with their elements and the Fermi level at the valence edge of GaN"}, {"quantity": "the formation energy of charge −3, in eV, with atoms exchanged with their elements and the Fermi level at the valence edge of GaN"}, {"quantity": "the level +3/0, in eV over the valence edge of GaN"}]}